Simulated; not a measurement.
{"reaction": "[Rh(NH₃)₅(H₂O)]³⁺ + NH₃ ⇌ [Rh(NH₃)₆]³⁺ + H₂O", "what": "Binding of NH₃, to give Rh(III) with 6 × ammonia, at a net charge of +3", "ligand": {"name": "ammonia", "as_a_neutral_molecule": "NH₃", "SMILES_without_its_movable_protons,_and_with_its_donors_numbered": "[NH3:1]"}, "about": "An equilibrium in water at 25 °C and infinite dilution, of the sort that decides what wet etches, cleans and polishes dissolve and keep in solution. A complex here has one central atom, and is given in its lowest form found, with whatever number of bound waters that has. Ions and ligands are crossed to fill series, so many of these species would really precipitate, polymerise or react further, or form too slowly to be seen, and none of that is considered.", "series": ["Binding of NH₃, to give M(III) with 6 × ammonia, at a net charge of +3", "Binding of L, with a charge of 0, to give Rh(III) with 6 × L, at a net charge of +3", "Binding of NH₃, to give Rh(III) with n × ammonia, at a net charge of +3"], "method": {"solvent": "There are two models of the water, both inside a continuum. The fuller one gives each solute 12 explicit outer waters, beyond any that are bound to its centre. The other has no outer waters. The continuum has no hydrogen bonds, and hydrates small or highly charged ions too weakly, so without outer waters a reaction that neutralises charge is often too favourable by many powers of ten.", "structures": "The learned potential OrbMol-v2, with a cheap continuum and corrections from DFT, searched the number of bound waters, the donors, the protons' places, the shape and the conformation. The lowest forms were then relaxed in B3LYP-D4 by PySCF, in C-PCM water with SMD's radii, with def2-SVP on H to F, def2-TZVP on heavier atoms (less the main groups' f functions), and diffuse functions on N, chalcogens and halogens. They were ranked by their free energy in ωB97M-V, the main method, less 8 kJ/mol for each bound water, which is our estimate of its gain from outer waters. The lowest was given outer waters, as were any close second and any likely form with one or two more bound waters, which may last only among outer ones. The lowest of those was then taken, by that method and the potential's vibrations, or by DFT's own where those were in doubt. It's used in every method. The model with no outer waters uses the form from which that cluster was begun, which needn't be its own lowest. Except under its clusters, a species is described below as it is with no outer waters.", "outer_waters": "The learned potential searched about 250 arrangements of the outer waters on that form, and B3LYP-D4 relaxed the whole of the likeliest cluster in which the solute keeps its protons and ligands. Its vibrations are from one-sided differences of DFT's forces, less the potential's estimate of their anharmonic error. A solute X has the chemical potential of X(H₂O)₁₂, less that of (H₂O)₁₂ at a twelfth of the liquid's concentration. One minimum so stands for the liquid's many arrangements. Bound waters may come off as it relaxes, which leaves more than 12 outer ones, and those further ones are subtracted at water's own chemical potential. The solute's conformation isn't searched again among the waters, so it may keep an inner hydrogen bond that they would really open. A free ligand, or an ion with only water's ligands, usually has the mean of two or three independent searches. Any CCSD(T) value with outer waters is ωB97M-V's, plus what CCSD(T) changes in the reaction without them, in which each proton is for this counted as H₃O⁺ less H₂O. There is none if a species has another form among the waters.", "free_energies": "All methods share the terms for nuclear motion: a rigid rotor with B3LYP-D4's unscaled harmonic vibrations, from differences of its forces, with Grimme's free-rotor entropy for modes under about 100 cm⁻¹. Small imaginary wavenumbers, which waters' nearly free turns often give, count as real. The terms include the spin's multiplicity and the symmetry number, which for a complex and its clusters is that of its donors on the nearest ideal polyhedron, halved if it's chiral and its ligand isn't. A linear complex has the whole molecule's, if that is larger. Other forms, conformers and orbital degeneracy aren't counted. Solutes are at 1 mol/L, and water is the pure liquid.", "energies": "Final energies are single points by PySCF, in the def2-TZVPD basis with density fitting, in SMD's continuum of water at 25 °C, with SMD18's radii for Br and I and at least 2 Å for each metal. Elements past Kr have def2's scalar-relativistic core potentials, and there is no other relativity, no spin–orbit coupling and no counterpoise correction. The second continuum is C-PCM, with 1.2 times the van der Waals radii (1.32 Å for H, and at least 2.4 Å for metals) and no surface tensions. The values in a vacuum are on the same structures. There most ions with two or more negative charges don't bind their last electrons, which only the basis holds in. CCSD(T) is a composite estimate of its basis limit in a vacuum, with ωB97M-V's solvation energy added: Hartree–Fock in quadruple zeta, MP2's correlation extrapolated from triple and quadruple zeta (both by PySCF), and Psi4's DLPNO-CCSD(T) less its local MP2 in triple zeta, with its normal cut-offs, but for a tight one on pairs and looser ones on triples. The bases are jun-cc-pV(n+d)Z for H, B to F and Al to Cl, cc-pwCVnZ for the d block, and aug-cc-pwCVnZ less its highest diffuse shell for the heavier p block, with core potentials from Cu on. The d block's outer cores and the heavier p block's d shells are correlated, and other cores are frozen. On 14 small reactions of ours, the local approximation was 0.014 eV (0.6% of their mean size) from canonical CCSD(T) on average, and at most 0.04 eV (3%), and bound every complex a little too weakly.", "water": "With outer waters, a water molecule's chemical potential is the step from (H₂O)₁₂ to (H₂O)₁₃, by the means of about 16 searches of each. Without them, it's that of one molecule in the continuum, at 55.34 mol/L.", "properties": "Charges, spins and Wiberg's bond orders are of ωB97M-V's orbitals in SMD, in intrinsic atomic orbitals that are built on the free atoms' Hartree–Fock orbitals. The frontier levels are that calculation's too, where the lowest empty one is often a diffuse state, and the dipole is about the centre of mass.", "tests": "Of 464 species that were searched again with twice the starts, 13 came out over 14 kJ/mol lower with outer waters, which is 2.5 powers of ten in a constant, and 13 as much higher. The largest fall was 25 kJ/mol. Of 925 searches of outer waters on ions that had several, 1 ended over 25 kJ/mol above their middle one, or the lower of two. Such a stray is left out, but wouldn't be noticed in a complex with a ligand, which nearly always has only one. In 189 reactions with no outer waters, ωB97M-V/def2-QZVPPD was 2.9 kJ/mol from the main method on average (4.2% of their free energies' mean size). In 189 reactions with no outer waters, ωB97M-V by Psi4 was 0.9 kJ/mol from the main method on average (1.3% of their free energies' mean size).", "runs": "The runs below include those on rival forms, whose warnings needn't apply to the forms that are used."}, "results": [{"model": "with 12 outer waters", "equation": "[Rh(NH₃)₅(H₂O)]³⁺ + NH₃ ⇌ [Rh(NH₃)₆]³⁺ + H₂O", "known_error": "Against 553 binding constants that were measured, or follow from measured constants, ωB97M-V's values with 12 outer waters were 2.5 powers of ten off on average (50% of their mean size), with a mean error of +1.8. The other methods' average misses were: PBE0-D3(BJ) 3.3, r²SCAN-D4 2.9, CCSD(T) 2.5 (on 131). Between like-charged cases that differ only in the ion or the ligand, the 2741 changes were off by 67% of their measured mean size, and 92% of the 1754 of a power of ten or more had the right sign. Within one oxidation state, the 2708 changes were off by 67% of their measured mean size, and 92% of the 1736 of a power of ten or more had the right sign. The check of ωB97M-V, whose marks were 2 powers of ten, 50% and 85%, was missed. For the 270 with a ligand that we class, like this one, as binding by one donor, the mean error was +0.3, with a standard deviation of 1.9. For the 23 with this ligand, the mean error was +1.3, with a standard deviation of 1.1. Too few have this case's charges or this ion to give an error for those.", "scatter": "Independent searches of one solute's outer waters scatter by about 6 kJ/mol, which here is a standard deviation of about 1.5 in the value.", "log₁₀ K of binding": {"ωB97M-V": 6.6, "PBE0-D3(BJ)": 6.6, "r²SCAN-D4": 6.1, "CCSD(T)": 7.2}, "agreement": "The 4 methods agree in sign, and span 1.1, or 17% of ωB97M-V's value. They share the structures and the model of the water, whose errors aren't in that spread."}, {"model": "with no outer waters", "equation": "[Rh(NH₃)₅(H₂O)]³⁺ + NH₃ ⇌ [Rh(NH₃)₆]³⁺ + H₂O", "known_error": "Against 553 binding constants that were measured, or follow from measured constants, ωB97M-V's values with no outer waters were 9.3 powers of ten off on average (185% of their mean size), with a mean error of +9.3. The other methods' average misses were: PBE0-D3(BJ) 10.0, r²SCAN-D4 10.1, LC-ωPBE-D3(BJ) 10.4, CCSD(T) 9.1 (on 188). Between like-charged cases that differ only in the ion or the ligand, the 2741 changes were off by 121% of their measured mean size, and 93% of the 1754 of a power of ten or more had the right sign. Within one oxidation state, the 2708 changes were off by 120% of their measured mean size, and 93% of the 1736 of a power of ten or more had the right sign. The check of ωB97M-V, whose marks were 2 powers of ten, 50% and 85%, was missed. For the 270 with a ligand that we class, like this one, as binding by one donor, the mean error was +6.9, with a standard deviation of 5.1. For the 23 with this ligand, the mean error was +3.0, with a standard deviation of 1.5. Too few have this case's charges or this ion to give an error for those.", "log₁₀ K of binding": {"ωB97M-V": 9.4, "PBE0-D3(BJ)": 10.5, "r²SCAN-D4": 9.8, "LC-ωPBE-D3(BJ)": 10.6, "CCSD(T)": 10.1}, "agreement": "The 5 methods agree in sign, and span 1.2, or 13% of ωB97M-V's value. They share the structures and the model of the water, whose errors aren't in that spread.", "in_another_continuum": {"ωB97M-V in C-PCM": 10.0}}], "free_energy's_parts_kJ_per_mol": {"ωB97M-V energy in a vacuum": -86.9, "ωB97M-V SMD solvation": 14.8, "B3LYP-D4 nuclear motion, with spin and symmetry": 18.3, "total with no outer waters": -53.9, "ωB97M-V change to the model with outer waters": 16.4, "total with 12 outer waters": -37.4}, "species": [{"species": "[Rh(NH₃)₅(H₂O)]³⁺", "spin": "singlet", "spins_tried": ["singlet"], "coordination_number": 6, "shape": "octahedral", "opposite_each_other": ["H₂O and NH₃", "NH₃ and NH₃", "NH₃ and NH₃"], "bonds_to_the_centre": [{"donor": "NH₃", "B3LYP-D4_lengths_Å": [2.041, 2.082, 2.084, 2.084, 2.086], "ωB97M-V_bond_orders": [0.51, 0.41, 0.41, 0.41, 0.41]}, {"donor": "H₂O", "B3LYP-D4_lengths_Å": [2.119], "ωB97M-V_bond_orders": [0.27]}], "ωB97M-V_charges_e": {"Rh": 1.21, "NH₃, on average": 0.32, "H₂O": 0.19}, "most_positive_proton": {"on": "O", "ωB97M-V_charge_e": 0.445, "B3LYP-D4_bond_length_Å": 0.973}, "ωB97M-V_levels_eV": {"highest filled": -11.217, "lowest empty": 0.305}, "ωB97M-V_dipole_D": 2.21, "ωB97M-V_SMD_solvation_energy_kJ_per_mol": -1834.8, "CCSD_T1_diagnostic": 0.0166, "B3LYP-D4_zero_point_energy_kJ_per_mol": 592.0, "symmetry_number": 4, "searched": {"relaxations by the learned potential": 220, "constitutions ranked by DFT": 4, "forms that DFT began to relax": 7}, "its_clusters_with_outer_waters": [{"hydrogen_bonds_given_to_the_outer_waters": 12, "hydrogen_bonds_taken_from_them": 0, "ωB97M-V_charge_on_them_e": 0.5, "B3LYP-D4_bonds_to_the_centre_Å": {"NH₃": [2.05, 2.078, 2.085, 2.087, 2.089], "H₂O": [2.097]}, "ωB97M-V_chemical_potential_less_that_with_no_outer_waters_kJ_per_mol": -20.8}]}, {"species": "NH₃", "spin": "singlet", "most_positive_proton": {"on": "N", "ωB97M-V_charge_e": 0.304, "B3LYP-D4_bond_length_Å": 1.023}, "ωB97M-V_most_negative_donor's_charge_e": -0.91, "ωB97M-V_levels_eV": {"highest filled": -10.225, "lowest empty": 1.528}, "ωB97M-V_dipole_D": 2.06, "ωB97M-V_SMD_solvation_energy_kJ_per_mol": -13.8, "CCSD_T1_diagnostic": 0.0081, "B3LYP-D4_zero_point_energy_kJ_per_mol": 88.7, "symmetry_number": 3, "searched": {"relaxations by the learned potential": 88, "constitutions ranked by DFT": 1, "forms that DFT began to relax": 1}, "its_clusters_with_outer_waters": [{"hydrogen_bonds_given_to_the_outer_waters": 0, "hydrogen_bonds_taken_from_them": 1, "ωB97M-V_charge_on_them_e": -0.11, "ωB97M-V_chemical_potential_less_that_with_no_outer_waters_kJ_per_mol": 13.4}, {"hydrogen_bonds_given_to_the_outer_waters": 0, "hydrogen_bonds_taken_from_them": 1, "ωB97M-V_charge_on_them_e": -0.12, "ωB97M-V_chemical_potential_less_that_with_no_outer_waters_kJ_per_mol": 7.4}, {"hydrogen_bonds_given_to_the_outer_waters": 1, "hydrogen_bonds_taken_from_them": 1, "ωB97M-V_charge_on_them_e": -0.1, "ωB97M-V_chemical_potential_less_that_with_no_outer_waters_kJ_per_mol": 12.0}]}, {"species": "[Rh(NH₃)₆]³⁺", "spin": "singlet", "spins_tried": ["singlet"], "coordination_number": 6, "shape": "octahedral", "bonds_to_the_centre": [{"donor": "NH₃", "B3LYP-D4_lengths_Å": [2.087, 2.088, 2.088, 2.088, 2.088, 2.088], "ωB97M-V_bond_orders": [0.41, 0.41, 0.41, 0.41, 0.41, 0.41]}], "ωB97M-V_charges_e": {"Rh": 1.17, "NH₃, on average": 0.3}, "most_positive_proton": {"on": "N", "ωB97M-V_charge_e": 0.349, "B3LYP-D4_bond_length_Å": 1.025}, "ωB97M-V_levels_eV": {"highest filled": -11.153, "lowest empty": 0.495}, "ωB97M-V_dipole_D": 0.01, "ωB97M-V_SMD_solvation_energy_kJ_per_mol": -1803.1, "CCSD_T1_diagnostic": 0.0166, "B3LYP-D4_zero_point_energy_kJ_per_mol": 628.4, "B3LYP-D4_symmetric_stretch_of_the_bonds_to_the_centre_cm⁻¹": 492, "symmetry_number": 24, "searched": {"relaxations by the learned potential": 264, "constitutions ranked by DFT": 2, "forms that DFT began to relax": 5}, "B3LYP-D4_harmonic_wavenumbers_cm⁻¹": "26 43 55 65 79 92 206 211 214 227 230 238 267 272 274 453 455 457 470 472 492 731 733 734 793 797 799 806 807 810 829 832 836 1320 1323 1330 1333 1346 1360 1585 1586 1586 1589 1590 1591 1594 1595 1604 1605 1610 1611 3435 3436 3437 3438 3438 3439 3536 3537 3537 3538 3538 3539 3541 3541 3541 3541 3542 3543", "B3LYP-D4_atoms_Å": "Rh 0.000 0.000 0.000; N -1.408 1.172 -1.000; H -2.087 0.605 -1.519; H -0.991 1.816 -1.679; H -1.954 1.749 -0.352; N 1.382 -1.193 1.012; H 1.686 -0.788 1.902; H 2.232 -1.361 0.464; H 0.997 -2.118 1.233; N 1.547 0.811 -1.142; H 2.429 0.853 -0.621; H 1.347 1.771 -1.443; H 1.740 0.276 -1.995; N -1.559 -0.794 1.140; H -2.326 -1.133 0.551; H -1.969 -0.104 1.776; H -1.269 -1.587 1.721; N -0.244 -1.554 -1.374; H -0.661 -2.389 -0.950; H 0.651 -1.852 -1.775; H -0.844 -1.299 -2.165; N 0.284 1.555 1.364; H -0.369 1.530 2.154; H 0.174 2.475 0.926; H 1.226 1.542 1.770", "its_clusters_with_outer_waters": [{"hydrogen_bonds_given_to_the_outer_waters": 11, "hydrogen_bonds_taken_from_them": 0, "ωB97M-V_charge_on_them_e": 0.34, "B3LYP-D4_bonds_to_the_centre_Å": {"NH₃": [2.086, 2.087, 2.087, 2.087, 2.087, 2.089]}, "ωB97M-V_chemical_potential_less_that_with_no_outer_waters_kJ_per_mol": -2.4}], "the_first_cluster's_B3LYP-D4_atoms_Å": "Rh 0.000 0.000 0.000; N -0.772 1.880 -0.475; H -1.420 1.860 -1.265; H -0.007 2.523 -0.719; H -1.267 2.295 0.320; N 0.810 -1.868 0.455; H 1.790 -1.792 0.737; H 0.792 -2.481 -0.370; H 0.321 -2.340 1.223; N 1.423 0.198 -1.513; H 1.531 1.173 -1.802; H 1.208 -0.343 -2.357; H 2.343 -0.108 -1.180; N -1.409 -0.151 1.532; H -2.356 -0.306 1.178; H -1.440 0.724 2.070; H -1.205 -0.922 2.181; N -1.323 -0.895 -1.346; H -2.254 -1.050 -0.952; H -0.980 -1.807 -1.662; H -1.442 -0.316 -2.187; N 1.335 0.870 1.345; H 1.343 0.381 2.252; H 1.120 1.851 1.542; H 2.294 0.851 0.991; O 3.614 -2.767 -1.675; H 2.660 -2.941 -1.867; H 3.973 -3.617 -1.377; O -0.388 -2.488 3.150; H 0.194 -1.830 3.602; H -0.871 -2.944 3.854; O 4.106 -0.622 -0.086; H 3.954 -0.869 0.838; H 3.942 -1.444 -0.616; O 1.774 3.412 -0.819; H 2.638 2.931 -0.729; H 1.949 4.145 -1.428; O 1.147 -0.427 4.030; H 0.539 0.265 4.403; H 1.873 -0.512 4.665; O 4.146 2.094 -0.599; H 4.734 2.470 0.073; H 4.146 1.123 -0.429; O 0.546 -1.227 -4.196; H -0.061 -0.452 -4.145; H 1.238 -0.982 -4.828; O -0.570 1.494 4.867; H -1.370 1.132 5.277; H -0.884 1.953 4.048; O -1.174 0.891 -3.752; H -1.828 1.099 -4.437; H -0.710 1.728 -3.586; O 0.842 4.122 1.655; H 1.599 4.252 2.245; H 1.225 3.927 0.764; O -1.329 2.736 2.530; H -2.051 3.366 2.674; H -0.553 3.281 2.245; O 0.930 -3.115 -2.257; H 0.776 -2.490 -3.005; H 0.704 -3.994 -2.597"}], "run_times": ["a search by a learned potential (OrbMol-v2, with a cheap continuum), with single points and forces by B3LYP-D4 in C-PCM water in PySCF, 2 runs (27 to 28 atoms): 203 to 230 s each on 16 vCPUs (AMD EPYC, Intel Xeon).", "relaxation of the likeliest forms by B3LYP-D4 in C-PCM water, in PySCF, 2 runs (27 to 28 atoms): 628 to 1,565 s each on 8 vCPUs (AMD EPYC).", "a search by a learned potential (OrbMol-v2, with a cheap continuum), with single points by B3LYP-D4 in C-PCM water in PySCF, 2 runs (3 to 4 atoms): 18 to 19 s each on 8 vCPUs (AMD EPYC, Intel Xeon).", "relaxation of the likeliest forms by B3LYP-D4 in C-PCM water, in PySCF, 2 runs (3 to 4 atoms): 17 to 23 s each on 4 vCPUs (AMD EPYC).", "vibrations by B3LYP-D4 in C-PCM water, in PySCF, 2 runs (3 to 4 atoms): 5 to 7 s each on 4 vCPUs (AMD EPYC).", "def2-TZVPD single points in PySCF, in four functionals in SMD water, and in ωB97M-V also in C-PCM and a vacuum, 8 runs (3 to 25 atoms): 11 to 562 s each on 4 vCPUs (AMD EPYC).", "vibrations by B3LYP-D4 in C-PCM water, in PySCF, 2 runs (24 to 25 atoms): 466 to 609 s each on 16 vCPUs (AMD EPYC, Intel Xeon).", "a search of outer waters by a learned potential (OrbMol-v2, with a cheap continuum), 5 runs (40 to 61 atoms): 514 to 1,204 s each on 32 vCPUs (AMD EPYC).", "relaxation with outer waters by B3LYP-D4 in C-PCM water, in PySCF, 5 runs (40 to 61 atoms): 252 to 1,993 s each on 16 vCPUs (AMD EPYC, Intel Xeon).", "vibrations with outer waters by B3LYP-D4 in C-PCM water, in PySCF, 9 runs (40 to 61 atoms): 763 to 2,479 s each on 32 vCPUs (AMD EPYC, Intel Xeon).", "def2-TZVPD single points in PySCF, in three functionals in SMD water, 2 runs (60 to 61 atoms): 1,290 to 1,342 s each on 16 vCPUs (Intel Xeon).", "def2-TZVPD single points in PySCF, in three functionals in SMD water, 3 runs (40 atoms): 663 to 699 s each on 8 vCPUs (AMD EPYC)."]}